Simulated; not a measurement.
{"formula": "HgCd3Te4", "space_group": "P-43m", "property": "point defect", "of": {"defect": "Hg on Cd's site"}, "method": {"name": "r²SCAN+rVV10 supercell at one k-point, searched from several starting structures in PBEsol, corrected for its size, and set against HSE06's band edges", "program": "VASP 6.6.1, with our DFT code for the band edges and the permittivity, and pydefect 0.10.1 for the correction", "known_error": "This sort of defect wasn't checked systematically, but donors' levels deeper than 0.1 eV were 0.4 eV from measured ones on average, and anion vacancies' 0.6 eV; formation energies were 0.5 eV off for Schottky and Frenkel pairs, nearly all in halides, and a like calculation of neutral oxygen vacancies was 0.8 eV off."}, "notes": ["Charges from +2 to −2 were calculated, in a supercell of 48 atoms whose images lie 11.3 Å apart. There, at one mean-value k-point, away from Γ, VASP relaxed 14 defect structures with PBEsol, and then, with r²SCAN+rVV10, the best at each charge that the defect held. A relaxation stops, often at its first step in the second functional, once it is predicted to gain under 4 meV more in the first or 8 meV in the second, and that gain is counted. One that runs out of steps may have up to 50 meV left. The size correction (after Kumagai and Oba) uses a static permittivity of 13.2.", "An electron that might trap itself beside it wasn't sought. Only the nearest neighbours are listed, so longer bonds may be left out.", "The remaining notes are on the crystal's structure and ground state.", "The ground state's two gaps alone don't show whether spin–orbit coupling has inverted the bands.", "Without spin–orbit coupling, a narrow gap in r²SCAN+rVV10 of a compound of Sb, Te, Hg or Tl can be too wide as well as too narrow.", "With spin–orbit coupling a gap in r²SCAN+rVV10 is usually too narrow, unless the bands are inverted, so it needn't be nearer the real one than the gap without."], "caution": "Some of these results are doubtful; see the notes after them.", "structure": {"cell": {"a": 6.519}, "sites": [["Hg", "1a", 0, 0, 0], ["Cd", "3c", 0, 0.5, 0.5], ["Te", "4e", 0.2506, 0.2506, 0.2506]], "relaxed_in": "r²SCAN+rVV10", "starting_structure": "an ordered model of a disordered alloy, made by putting other elements into a structure from the Materials Project or the Crystallography Open Database and relaxing it with the learned potential PET-OMat"}, "values": {"host_band_gap_eV": 1.12, "stable_charges": [0], "transition_levels": [], "formation_energy_with_fermi_level_at_valence_band_top_eV": {"+2": 0.76, "0": 0.0}, "formation_energy_with_fermi_level_in_mid_gap_eV": 0.0, "growth_for_these_energies": {"favours_the_defect": "most", "chemical_potentials_from_elements_at_0_K_eV": {"Hg": 0.0, "Cd": -0.71}, "in_equilibrium_with": ["solid HgTe from the Materials Project"]}}, "ground_state": {"method": "r²SCAN+rVV10", "program": "our DFT code", "energy_above_hull_meV_per_atom": 4, "magnetic_order": "none"}, "notes_on_the_results": {"notes": ["Aligned by the mean electrostatic potential, HSE06's valence-band top lies 0.21 eV below r²SCAN+rVV10's, and its conduction-band bottom 0.21 eV above r²SCAN+rVV10's, whose gap is 0.70 eV with the supercell's settings. These values leave out spin–orbit coupling, which narrows the ground state's gap by 0.26 eV. Unless it is said below, a deep level stays put while those edges move, so its depth changes by that edge's shift.", "The defect is neutral at every Fermi level, with no level in the gap. No positive state was found to be stable in the gap (though the crossing (+2/0) lies only 0.38 eV inside the valence band).", "At a charge of 0, it has 4 Te at 2.83 Å, where Cd had 4 Te at 2.82 Å.", "At a charge of +2 it or the atoms near it can rearrange, but the best such structure that was found misses being stable by 0.76 eV where it comes nearest: it has 4 Te at 2.68 to 3.21 Å, where Cd had 4 Te at 2.82 Å, and lies 1.1 Å off the site, and 2 Te atoms have moved 0.9 Å towards the defect's site.", "These energies put the crystal 4 meV per atom above its competing phases of other formulas, which is within the functional's error, so it is taken as level with them, which narrows the chemical potentials' range or fixes them.", "Another form of this crystal is 1 meV per atom lower, so this one may be unstable to a distortion that this supercell can't hold."]}, "run_times": {"this_property": ["Our DFT code, r²SCAN single point, 2 runs (8 atoms): 6 s (32 k-points) and 10 s (128 k-points) on 4 vCPUs (AMD EPYC).", "Our DFT code, r²SCAN single point with band energies, 3 runs (8 atoms, 5×5×5 k-mesh): from 9 s (bands at 2 k-points) to 16 s (bands at 36 k-points) on 4 vCPUs (AMD EPYC), summing to 35 s.", "Our DFT code, HSE06 single point (8 atoms, 54 k-points): 28 s on 16 vCPUs (AMD EPYC).", "Our DFT code, r²SCAN DFPT Γ-point phonons, permittivity and Born charges with their ground state (8 atoms, 128 k-points, 128-point k-mesh for the density and further k-points of its own for the field's response): 70 s on 16 vCPUs (AMD EPYC).", "pydefect, finite-size charge corrections, 13 runs: 2 to 3 s each on 4 vCPUs (AMD EPYC), summing to 33 s.", "Its runs, timed or not, include those on the perfect crystal, and any on an element, but not those behind its hull of competing phases."]}}